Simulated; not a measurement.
{"formula": "YbAl2Cl8", "space_group": "I4_1/acd", "property": "spin–orbit splittings at the band edges", "method": {"name": "r²SCAN with spin–orbit coupling", "program": "dft", "known_error": "In our tests on 11 semiconductors with no atom heavier than tellurium, r²SCAN's split-off energies were typically 5% under the measured ones (in Carrier and Wei, arXiv:cond-mat/0403409), while its gaps are usually too narrow, and its spin splittings have had only one test against measurement (Sakano et al., arXiv:1205.3005)."}, "notes": ["The bands, and so the gap, were made self-consistent with spin–orbit coupling, with no atom moved.", "The crystal has an inversion, which with time reversal keeps every level twofold, so no band's spins are split.", "The remaining notes are on the crystal's structure and ground state.", "A real form can lie above another if it is made at high pressure or temperature. DFT can also misrank two forms, as r²SCAN puts rutile above anatase, and hcp Co above bcc.", "r²SCAN binds trivalent Yb too weakly, by about 0.6 eV for each Yb atom beyond its usual error, and divalent YbCl₂ by 0.4, in our tests against measurement.", "r²SCAN puts ytterbium's filled 4f states too high, so the real gap may be much wider than r²SCAN's.", "With spin–orbit coupling a gap in r²SCAN+rVV10 is usually too narrow, so it needn't be nearer the real one than the gap without."], "caution": "The crystal's structure or ground state is in some doubt; see the notes after the results.", "structure": {"origin_choice": 2, "cell": {"a": 11.254, "c": 19.434}, "sites": [["Yb", "8a", 0, 0.25, 0.375], ["Al", "16e", 0.0243, 0, 0.25], ["Cl", "32g", 0.0873, 0.0281, 0.8385], ["Cl", "32g", 0.0906, 0.1231, 0.0055]], "relaxed_in": "r²SCAN+rVV10", "starting_structure": "a calculated one from the Materials Project"}, "values": {"r²SCAN_gap_without_the_coupling_eV": 1.61, "r²SCAN_gap_with_the_coupling_eV": 1.04, "valence_top_at": "Γ", "conduction_bottom_at": "Γ", "valence_spin_splitting_meV": 0, "valence_spin_splitting_coefficient_α_eV_Å": 0, "conduction_spin_splitting_meV": 0, "conduction_spin_splitting_coefficient_α_eV_Å": 0}, "ground_state": {"method": "r²SCAN+rVV10", "program": "dft", "energy_above_hull_meV_per_atom": 28, "magnetic_order": "none"}, "notes_on_the_results": {"notes": ["Without the coupling, neither edge is a threefold level that lies clear of the other bands, so no split-off energy is given.", "The remaining notes are on the crystal's structure and ground state.", "Another structure of this formula, one built by analogy with a form of EuAl₂Cl₈, in space group P2/c, lies 9 meV per atom below the crystal.", "The ground state's band edges weren't searched for again with spin–orbit coupling, so its gap with that may be too wide."]}, "run_times": {"this_property": ["r²SCAN single point (44 atoms, 2×2×2 k-mesh): 25 s on 4 vCPUs (AMD EPYC).", "r²SCAN single point (44 atoms, 32 k-points): 13 s on 16 vCPUs (AMD EPYC).", "r²SCAN single point with band energies, 2 runs (44 atoms, 2×2×2 k-mesh): 18 s (bands at 13 k-points) and 31 s (bands at 31 k-points) on 16 vCPUs (AMD EPYC).", "r²SCAN+SOC single point with band energies (44 atoms, 2×2×2 k-mesh, with a search for the band edges over many further k-points): 36 s on 16 vCPUs (AMD EPYC).", "Together these used 28 vCPU-minutes."]}}